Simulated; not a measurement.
{"formula": "In4As3P", "space_group": "P-43m", "property": "point defect", "of": {"defect": "interstitial As"}, "method": {"name": "HSE06 supercell at one k-point, with the atoms relaxed from where r²SCAN+rVV10 left them after a search in PBEsol, and corrected for its size, with r²SCAN+rVV10's changes of energy in a larger supercell of 96 atoms", "program": "VASP 6.6.1, with our DFT code for the band gap and the permittivities, and pydefect 0.10.1 for the correction", "known_error": "This sort of defect wasn't checked systematically, but donors' levels deeper than 0.1 eV were 0.3 eV from measured ones on average, and anion vacancies' 0.5 eV; those tests had no larger supercell and no relaxation in the hybrid."}, "notes": ["Charges from +3 to −3 were calculated, in a supercell of 48 atoms whose images lie 10.4 Å apart. There, at one mean-value k-point, away from Γ, VASP relaxed 47 defect structures with PBEsol, and then, with r²SCAN+rVV10, the best at each charge that the defect held. A relaxation stops, often at its first step in the second functional, once it is predicted to gain under 4 meV more in the first or 8 meV in the second, and that gain is counted. One that runs out of steps may have up to 50 meV left. The size correction (after Kumagai and Oba) uses a static permittivity of 13.9, from our DFT code's perturbation theory with r²SCAN. That functional gives this crystal a direct gap of only 0.37 eV, so the permittivity is a rough one, from a coarse k-mesh that avoids the points of high symmetry.", "A shallow level's depth isn't the hybrid's own, since the model takes its mass and permittivity from the study in r²SCAN."], "caution": "Some of these results are doubtful; see the notes after them.", "structure": {"cell": {"a": 6.032}, "sites": [["In", "4e", 0.246, 0.246, 0.246], ["As", "3c", 0, 0.5, 0.5], ["P", "1a", 0, 0, 0]], "relaxed_in": "r²SCAN+rVV10", "starting_structure": "an ordered model of a disordered alloy, made by putting other elements into a structure from the Materials Project or the Crystallography Open Database and relaxing it with the learned potential PET-OMat"}, "values": {"host_band_gap_eV": 0.65, "further_charges_may_be_stable": true}, "ground_state": {"method": "r²SCAN+rVV10", "program": "our DFT code", "energy_above_hull_meV_per_atom": 3, "magnetic_order": "none"}, "notes_on_the_results": {"notes": ["VASP then relaxed the perfect cell and seven of the defect's structures in HSE06, on the same lattice but without dispersion forces. The perfect cell's atoms hardly moved. The valence-band top is the perfect cell's highest level, moved by r²SCAN's step from its k-point to the true top, and the gap of 0.7 eV is HSE06's by our DFT code.", "With r²SCAN+rVV10, VASP also relaxed the states that are stable or nearly so in a larger supercell, of 96 atoms whose images lie 14.8 Å apart, and corrected them likewise. That changed their energies by 0.00 eV at +3, +0.05 eV at +2, +0.01 eV at +1, +0.13 eV at 0 and +0.16 eV at −1. HSE06 wasn't run in that cell, and its energies at those charges are given the same changes.", "As the Fermi level rises through the gap, the defect's charge goes from +3 to +1, then 0. (+3/+1) lies 0.10 eV above the valence-band top and 0.55 eV below the conduction-band bottom. It takes more than one electron at once (negative U), and there the charge +2 lies 0.19 eV higher. (+1/0) is shallow: no deeper state of its electron was found, and a hydrogen-like model with a calculated band mass of 0.056 free-electron masses binds it by under 0.01 eV. No negative state was found to be stable in the gap (though the crossing (+1/−1) lies only 0.32 eV inside the conduction band).", "Counting from the valence-band top, the study from r²SCAN+rVV10's energies, in the same gap, has (+3/+1) at 0.00 eV; (+1/0) shallow, under 0.01 eV from the conduction-band bottom by a hydrogen-like model.", "At a charge of +1, it has 2 As at 2.44 Å and 1 In at 2.51 Å, and one In atom has moved 1.0 Å away from it. At a charge of +3, it has 1 P at 2.53 Å and 3 As at 2.59 Å.", "At a charge of −1 it can rearrange, but the best such structure that was found misses being stable by 0.63 eV where it comes nearest: it has 1 P at 2.41 Å and 3 In at 2.52 to 2.81 Å, and one P atom has moved 1.3 Å away from it.", "The defect's own relaxation in HSE06 gained 0.01 eV at +3, 0.03 eV at +2, 0.01 eV at +1, 0.01 eV at 0, 0.01 eV at −1, 0.04 eV at −2 and 0.02 eV at −3.", "The following capture's numbers are only for information, and aren't settled, since one of its two states isn't counted as stable. At a charge of +3 the defect can capture an electron from the conduction-band bottom, which frees 0.37 eV. The atoms then move, by 5.6 amu^½ Å in mass-weighted distance, and give 0.40 eV to phonons, which is more than that, so it gives off no light. By the forces that set off that motion, the phonons' mean energy is 13 meV, and so the Huang–Rhys factor is 31. The two states' parabolas cross 0.00 eV up, which is the classical barrier to capture without light. Any error in HSE06's gap passes into these energies. This capture is at the level (+3/+2), 0.29 eV above the valence-band top and 0.37 eV below the conduction-band bottom. That isn't among the levels above, since the state at a charge of +2 misses being stable by 0.19 eV where it comes nearest. In that state, with one unpaired electron and 54% of the atoms' spin on one As, it has 2 As at 2.49 Å, 1 P at 2.69 Å and 3 In at 2.89 to 3.02 Å.", "That near the valence-band top, and at so high a charge, (+3/+1) may not lie in the gap at all, given the error of the correction for the cell's size. The search stops at a charge of +3, though the defect has more electrons to lose. So a level may be missing where the Fermi level is low.", "Each charge's spin was chosen at a k-point that splits degenerate levels, and in PBEsol unless another came close there, so a higher one may be the true one. Only its likeliest places were calculated, so a lower one may have been missed. With so narrow a gap in r²SCAN the bands are far from parabolic, so the band mass is rough, and so is a shallow level's depth. Only the nearest neighbours are listed, so longer bonds may be left out.", "Another form of this crystal is 1 meV per atom lower, so this one may be unstable to a distortion that this supercell can't hold.", "The remaining notes are on the crystal's structure and ground state.", "In r²SCAN+rVV10, a gap as narrow as this crystal's is often half the real one, or less."]}, "run_times": {"this_property": ["Our DFT code, r²SCAN single point, 2 runs (8 atoms): 6 s (54 k-points) and 9 s (256 k-points) on 4 vCPUs (AMD EPYC).", "Our DFT code, r²SCAN single point with band energies, 4 runs (8 atoms, 5×5×5 k-mesh): from 6 s (bands at 2 k-points) to 11 s (bands at 4 k-points) on 4 vCPUs (AMD EPYC), summing to 37 s.", "Our DFT code, HSE06 single point with band energies (8 atoms, 5×5×5 k-mesh, bands at 2 k-points): 53 s on 16 vCPUs (AMD EPYC).", "Our DFT code, r²SCAN DFPT permittivity and Born charges with their ground state (8 atoms, 54 k-points): 2.2 min on 4 vCPUs (AMD EPYC).", "Our DFT code, r²SCAN DFPT Γ-point phonons with their ground state (8 atoms, 54 k-points): 11 min on 4 vCPUs (AMD EPYC).", "pydefect, finite-size charge corrections, 64 runs: 1 to 3 s each on 4 vCPUs, summing to 2.3 min.", "Its runs, timed or not, include those on the perfect crystal, and the semilocal search for the defect's structures."]}}